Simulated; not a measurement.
{"material": "PdIn on O-terminated diamond(001)", "family": "contacts to diamond", "design": {"semiconductor": "diamond", "face": "(001)", "contact": "PdIn", "termination": "O"}, "name": "PdIn on O-terminated diamond(001)", "semiconductor": "diamond", "semiconductor_face": "(001)", "contact": "PdIn", "contact_structure": "CsCl type", "contact_space_group": "Pm-3m", "spin": "none, so any magnetic order is left out", "terminating_element": "O", "segregated_element": null, "method": "Periodic cells of alternating semiconductor and contact, each with two interfaces and its own orientation of the contact, which takes the strain. The learned potential PET-MAD chose each cell's endings and arrangement. Our DFT code then relaxed all but the semiconductor's middle in r²SCAN (PAW, 480 eV). A barrier joins r²SCAN's Fermi level to the bulk's HSE06 band edges through the electrostatic potential in that middle, with spin–orbit coupling in the valence edge. It and the interface energy are means of the cell's two interfaces. The interface energy is against the bulk semiconductor and the strained contact, whose strain energy is the learned potential's, at the chemical potentials given, which are in the middle of any range that is left free, and against the pure element for any added atoms. That with no reservoir has each cell at the potentials that favour it least, of those that the two crystals allow. A relaxation has settled once its forces are under 0.12 eV/Å and the next step promises under 0.03 eV, or once they are under 0.35 eV/Å and two steps have gained under 0.03 eV.", "check_against_measurements": {"summary": "This method failed its comparison with measurements on such contacts. Against published hole barriers of 38 contacts on bare or terminated diamond, it was 0.62 eV off (root mean square), and 0.31 eV too high on average. The difference between two contacts or terminations was 0.66 eV off, which ties with the 0.67 eV of predicting none. Compounds and interface energies are unchecked. That comparison came before terminated faces were made to keep their order, and a rerun of most of those cases was no better. The calculated gap is 5.30 eV, against a measured 5.47 (as quoted by Baumann and Nemanich, Journal of Applied Physics 83, 2072, 1998). So these values are this method's, and aren't known to be a real contact's.", "properties": {}}, "notes": ["with one cell, the barrier is that of the arrangement found, and another search could give a different one", "the interface energy includes the added atoms' binding, against their own gas or crystal, so it can be negative", "every interface is clean and at 0 K; the search lets the outer 3 to 4 Å of each crystal mix, which for a reactive metal can take up most or all of the contact, as that may be only 11 Å thick", "the search is short and can miss the lowest arrangement, and the barriers have no image lowering or band bending", "the k-mesh is shifted to leave out the zone's centre, so states at a band's very edge aren't sampled; a negative barrier means that the Fermi level lies in the band, and its size is rough", "VASP supplied the band edges' small steps from the k-mesh to the true extrema, and the spin–orbit shift", "each face has one terminating atom for each of its outer atoms, and the search favoured arrangements that keep that layer on it under the contact"], "electron_barrier_eV": 3.26, "hole_barrier_eV": 2.04, "hse06_band_gap_eV": 5.3, "interface_energy_J_per_m2": -1.77, "interface_energy_with_no_reservoir_J_per_m2": -1.41, "values_are": "means over the cells", "cells_without_a_result": 0, "barrier_standard_error_eV": 0.52, "barrier_standard_error_is": "from the 0.52 eV by which such a contact's cells usually scatter", "chemical_potentials_against_the_elements_eV": {"C": 0.0, "Pd": -0.57, "In": -0.57}, "cells": [{"contact_face": "(100)", "contact_strains_percent": [-2.5, -2.5], "area_angstrom2": 50.7, "formula": "C152In24O16Pd20", "electron_barrier_eV": 3.26, "hole_barrier_eV": 2.04, "interface_energy_J_per_m2": -1.77, "rough_electron_barriers_at_the_semiconductors_upper_and_lower_faces_from_the_field_in_its_middle_eV": [3.12, 3.39], "k_mesh": [4, 4, 1], "largest_force_eV_per_angstrom": 0.239, "relaxation_settled": true, "thickest_mixed_layer_angstrom": 0.0, "contact_atoms": 44, "contact_atoms_over_3.6_angstrom_from_the_semiconductors": 35, "structure_from_the_learned_potential": {"lattice_angstrom": [[5.035, 5.035, 0.0], [-5.035, 5.035, 0.0], [1.982, 2.78, 35.403]], "species": ["Pd", "Pd", "Pd", "Pd", "Pd", "In", "In", "In", "In", "In", "O", "O", "O", "O", "O", "O", "O", "O", "C", "C", "C", "C", "C", "C", "C", "C", "C", "C", "C", "C", "C", "C", "C", "C", "C", "C", "C", "C", "C", "C", "C", "C", "C", "C", "C", "C", "C", "C", "C", "C", "C", "C", "C", "C", "C", "C", "C", "C", "C", "C", "C", "C", "C", "C", "C", "C", "C", "C", "C", "C", "C", "C", "C", "C", "C", "C", "C", "C", "C", "C", "C", "C", "C", "C", "C", "C", "C", "C", "C", "C", "C", "C", "C", "C", "C", "C", "C", "C", "C", "C", "C", "C", "C", "C", "C", "C", "C", "C", "C", "C", "C", "C", "C", "C", "C", "C", "C", "C", "C", "C", "C", "C", "C", "C", "C", "C", "C", "C", "C", "C", "C", "C", "C", "C", "C", "C", "C", "C", "C", "C", "C", "C", "C", "C", "C", "C", "C", "C", "C", "C", "C", "C", "C", "C", "C", "C", "C", "C", "C", "C", "C", "C", "C", "C", "C", "C", "C", "C", "C", "C", "O", "O", "O", "O", "O", "O", "O", "O", "In", "In", "In", "In", "Pd", "Pd", "Pd", "Pd", "Pd", "In", "In", "In", "In", "In", "Pd", "Pd", "Pd", "Pd", "Pd", "In", "In", "In", "In", "In", "Pd", "Pd", "Pd", "Pd", "Pd", "In", "In", "In", "In", "In"], "cartesian_positions_angstrom": [[-3.716, 4.909, -11.787], [3.383, 5.968, -11.658], [-0.683, 3.927, -11.607], [0.376, 6.996, -11.547], [2.423, 2.784, -11.434], [1.389, 4.911, -10.057], [0.37, 1.774, -10.044], [-2.695, 3.083, -10.015], [-0.757, 8.997, -9.878], [-1.438, 5.974, -9.796], [0.078, 0.172, -8.415], [0.028, 4.973, -8.396], [-2.528, 4.931, -8.389], [2.627, 4.996, -8.355], [-0.858, 7.558, -8.105], [1.482, 7.519, -7.936], [1.236, 2.544, -7.848], [-1.216, 2.52, -7.825], [0.067, 7.548, -7.149], [-4.601, 5.07, -7.11], [2.136, 5.016, -7.105], [0.439, 5.027, -7.108], [-2.916, 5.021, -7.099], [-2.48, 2.498, -7.041], [-0.061, 2.529, -7.004], [2.27, 2.523, -6.982], [0.066, 8.817, -6.286], [0.069, 6.289, -6.271], [-2.543, 6.294, -6.273], [2.482, 3.775, -6.247], [-2.549, 3.779, -6.215], [2.499, 6.265, -6.211], [0.03, 3.798, -6.207], [0.042, 1.251, -6.208], [-1.248, 6.288, -5.403], [3.786, 3.782, -5.406], [-1.264, 3.815, -5.357], [3.781, 6.251, -5.355], [1.258, 8.784, -5.308], [1.263, 6.31, -5.307], [1.258, 1.28, -5.29], [1.249, 3.754, -5.285], [-1.254, 7.555, -4.488], [3.78, 5.018, -4.464], [-1.258, 5.048, -4.467], [-1.259, 2.516, -4.468], [-3.774, 5.03, -4.437], [1.26, 5.034, -4.432], [1.256, 7.546, -4.426], [1.26, 2.516, -4.413], [0.0, 0.0, -3.561], [0.0, 2.518, -3.561], [-2.518, 2.518, -3.561], [-2.518, 5.036, -3.561], [2.518, 2.518, -3.561], [2.518, 5.036, -3.561], [0.0, 5.036, -3.561], [0.0, 7.553, -3.561], [0.0, 1.259, -2.67], [0.0, 3.777, -2.67], [-2.518, 3.777, -2.67], [-2.518, 6.294, -2.67], [2.518, 3.777, -2.67], [2.518, 6.294, -2.67], [0.0, 6.294, -2.67], [0.0, 8.812, -2.67], [-3.777, 3.777, -1.78], [1.259, 1.259, -1.78], [-1.259, 1.259, -1.78], [-1.259, 3.777, -1.78], [-1.259, 6.294, -1.78], [3.777, 3.777, -1.78], [1.259, 3.777, -1.78], [1.259, 6.294, -1.78], [-3.777, 5.036, -0.89], [1.259, 2.518, -0.89], [-1.259, 2.518, -0.89], [-1.259, 5.036, -0.89], [-1.259, 7.553, -0.89], [3.777, 5.036, -0.89], [1.259, 5.036, -0.89], [1.259, 7.553, -0.89], [-2.518, 2.518, 0.0], [-2.518, 5.036, 0.0], [0.0, 0.0, 0.0], [0.0, 2.518, 0.0], [0.0, 5.036, 0.0], [0.0, 7.553, 0.0], [2.518, 2.518, 0.0], [2.518, 5.036, 0.0], [-2.518, 3.777, 0.89], [-2.518, 6.294, 0.89], [0.0, 1.259, 0.89], [0.0, 3.777, 0.89], [0.0, 6.294, 0.89], [0.0, 8.812, 0.89], [2.518, 3.777, 0.89], [2.518, 6.294, 0.89], [-1.259, 1.259, 1.78], [-1.259, 3.777, 1.78], [-3.777, 3.777, 1.78], [1.259, 1.259, 1.78], [1.259, 3.777, 1.78], [1.259, 6.294, 1.78], [-1.259, 6.294, 1.78], [3.777, 3.777, 1.78], [-1.259, 2.518, 2.67], [-1.259, 5.036, 2.67], [-3.777, 5.036, 2.67], [1.259, 2.518, 2.67], [1.259, 5.036, 2.67], [1.259, 7.553, 2.67], [-1.259, 7.553, 2.67], [3.777, 5.036, 2.67], [0.0, 0.0, 3.561], [0.0, 2.518, 3.561], [-2.518, 2.518, 3.561], [-2.518, 5.036, 3.561], [2.518, 2.518, 3.561], [2.518, 5.036, 3.561], [0.0, 5.036, 3.561], [0.0, 7.553, 3.561], [-2.516, 3.772, 4.45], [0.001, 8.807, 4.449], [-2.518, 6.301, 4.45], [-0.002, 3.769, 4.448], [2.518, 6.3, 4.449], [0.004, 1.264, 4.45], [-0.001, 6.301, 4.451], [2.516, 3.77, 4.448], [-1.257, 1.265, 5.341], [1.259, 8.804, 5.339], [-1.257, 3.778, 5.34], [1.256, 3.77, 5.337], [1.26, 6.306, 5.338], [-1.26, 8.812, 5.337], [-1.26, 6.302, 5.339], [-3.776, 6.297, 5.342], [1.256, 5.034, 6.195], [-3.777, 5.031, 6.201], [-1.264, 5.04, 6.212], [3.776, 5.035, 6.216], [-1.267, 7.559, 6.243], [-1.255, 2.522, 6.244], [1.258, 7.559, 6.261], [1.258, 2.519, 6.257], [-2.542, 5.03, 7.082], [2.488, 5.035, 7.078], [0.022, 5.037, 7.076], [-5.016, 5.036, 7.084], [-0.031, 7.556, 7.151], [-2.487, 2.524, 7.155], [-0.024, 2.522, 7.165], [-2.498, 7.545, 7.161], [2.518, 6.256, 8.004], [-0.006, 6.259, 8.001], [-2.51, 6.245, 8.009], [-2.513, 3.82, 8.027], [-0.01, 1.222, 8.022], [-0.012, 8.855, 8.018], [2.533, 3.813, 8.022], [-0.002, 3.825, 8.026], [-3.778, 3.808, 8.836], [1.254, 6.305, 8.838], [1.266, 3.793, 8.837], [-3.771, 6.255, 8.842], [3.757, 5.887, 8.865], [-1.251, 5.893, 8.867], [3.784, 4.204, 8.904], [-1.251, 4.204, 8.906], [1.268, 7.579, 9.65], [1.264, 2.506, 9.673], [1.243, 5.034, 9.692], [-3.758, 5.04, 9.703], [-1.246, 6.438, 10.077], [3.642, 6.291, 10.149], [3.778, 3.831, 10.215], [-1.246, 3.84, 10.216], [-0.203, 2.336, 11.45], [2.5, 4.913, 11.65], [0.367, 8.602, 11.725], [-1.11, 5.419, 11.819], [1.255, 6.671, 13.369], [0.514, 3.854, 13.39], [-0.656, 0.575, 13.468], [-1.663, 7.71, 13.507], [-2.888, 4.641, 13.585], [0.28, 8.646, 15.25], [-0.72, 5.68, 15.157], [-1.681, 2.669, 15.0], [2.366, 4.719, 15.206], [1.322, 1.711, 15.087], [-1.726, 7.666, 16.921], [-2.704, 4.667, 16.829], [1.339, 6.687, 16.904], [0.299, 3.665, 16.799], [4.362, 5.762, 16.816], [0.307, 8.72, 18.575], [-0.688, 5.663, 18.592], [-1.689, 2.682, 18.561], [2.32, 4.674, 18.583], [1.312, 1.655, 18.576], [-1.704, 7.701, 20.292], [-2.72, 4.664, 20.304], [1.346, 6.717, 20.298], [0.304, 3.651, 20.349], [4.346, 5.696, 20.28], [0.33, 8.714, 22.024], [-0.694, 5.685, 21.969], [-1.701, 2.651, 22.044], [2.35, 4.705, 21.985], [1.288, 1.636, 22.016]]}, "structure_relaxed_in_r2scan": {"lattice_angstrom": [[5.035, 5.035, 0.0], [-5.035, 5.035, 0.0], [1.999, 2.804, 35.229]], "species": ["Pd", "Pd", "Pd", "Pd", "Pd", "In", "In", "In", "In", "In", "O", "O", "O", "O", "O", "O", "O", "O", "C", "C", "C", "C", "C", "C", "C", "C", "C", "C", "C", "C", "C", "C", "C", "C", "C", "C", "C", "C", "C", "C", "C", "C", "C", "C", "C", "C", "C", "C", "C", "C", "C", "C", "C", "C", "C", "C", "C", "C", "C", "C", "C", "C", "C", "C", "C", "C", "C", "C", "C", "C", "C", "C", "C", "C", "C", "C", "C", "C", "C", "C", "C", "C", "C", "C", "C", "C", "C", "C", "C", "C", "C", "C", "C", "C", "C", "C", "C", "C", "C", "C", "C", "C", "C", "C", "C", "C", "C", "C", "C", "C", "C", "C", "C", "C", "C", "C", "C", "C", "C", "C", "C", "C", "C", "C", "C", "C", "C", "C", "C", "C", "C", "C", "C", "C", "C", "C", "C", "C", "C", "C", "C", "C", "C", "C", "C", "C", "C", "C", "C", "C", "C", "C", "C", "C", "C", "C", "C", "C", "C", "C", "C", "C", "C", "C", "C", "C", "C", "C", "C", "C", "O", "O", "O", "O", "O", "O", "O", "O", "In", "In", "In", "In", "Pd", "Pd", "Pd", "Pd", "Pd", "In", "In", "In", "In", "In", "Pd", "Pd", "Pd", "Pd", "Pd", "In", "In", "In", "In", "In", "Pd", "Pd", "Pd", "Pd", "Pd", "In", "In", "In", "In", "In"], "cartesian_positions_angstrom": [[-3.721, 4.867, -11.804], [3.417, 5.937, -11.702], [-0.658, 3.977, -11.649], [0.422, 6.952, -11.617], [2.451, 2.764, -11.511], [1.421, 4.868, -10.072], [0.403, 1.787, -10.08], [-2.635, 3.024, -10.086], [-0.689, 8.974, -9.938], [-1.434, 5.982, -9.807], [0.064, 0.174, -8.416], [0.035, 4.977, -8.396], [-2.525, 4.921, -8.386], [2.612, 5.003, -8.336], [-0.819, 7.564, -8.156], [1.468, 7.528, -7.92], [1.169, 2.538, -7.852], [-1.235, 2.519, -7.816], [0.108, 7.552, -7.178], [-4.604, 5.065, -7.12], [2.126, 5.02, -7.095], [0.428, 5.035, -7.112], [-2.923, 5.021, -7.106], [-2.479, 2.507, -7.031], [-0.046, 2.529, -7.013], [2.278, 2.52, -7.013], [0.063, 8.819, -6.296], [0.068, 6.295, -6.28], [-2.561, 6.293, -6.268], [2.464, 3.77, -6.245], [-2.544, 3.788, -6.214], [2.497, 6.271, -6.212], [0.032, 3.801, -6.212], [0.034, 1.246, -6.214], [-1.249, 6.291, -5.414], [3.783, 3.781, -5.413], [-1.259, 3.814, -5.362], [3.778, 6.256, -5.36], [1.258, 8.789, -5.312], [1.262, 6.323, -5.306], [1.25, 1.274, -5.29], [1.246, 3.758, -5.28], [-1.253, 7.554, -4.495], [3.78, 5.022, -4.47], [-1.257, 5.048, -4.471], [-1.258, 2.518, -4.466], [-3.778, 5.03, -4.435], [1.257, 5.043, -4.434], [1.256, 7.556, -4.424], [1.26, 2.514, -4.414], [0.0, 0.0, -3.561], [0.0, 2.518, -3.561], [-2.518, 2.518, -3.561], [-2.518, 5.036, -3.561], [2.518, 2.518, -3.561], [2.518, 5.036, -3.561], [0.0, 5.036, -3.561], [0.0, 7.553, -3.561], [0.0, 1.259, -2.67], [0.0, 3.777, -2.67], [-2.518, 3.777, -2.67], [-2.518, 6.294, -2.67], [2.518, 3.777, -2.67], [2.518, 6.294, -2.67], [0.0, 6.294, -2.67], [0.0, 8.812, -2.67], [-3.777, 3.777, -1.78], [1.259, 1.259, -1.78], [-1.259, 1.259, -1.78], [-1.259, 3.777, -1.78], [-1.259, 6.294, -1.78], [3.777, 3.777, -1.78], [1.259, 3.777, -1.78], [1.259, 6.294, -1.78], [-3.777, 5.036, -0.89], [1.259, 2.518, -0.89], [-1.259, 2.518, -0.89], [-1.259, 5.036, -0.89], [-1.259, 7.553, -0.89], [3.777, 5.036, -0.89], [1.259, 5.036, -0.89], [1.259, 7.553, -0.89], [-2.518, 2.518, 0.0], [-2.518, 5.036, 0.0], [0.0, 0.0, 0.0], [0.0, 2.518, 0.0], [0.0, 5.036, 0.0], [0.0, 7.553, 0.0], [2.518, 2.518, 0.0], [2.518, 5.036, 0.0], [-2.518, 3.777, 0.89], [-2.518, 6.294, 0.89], [0.0, 1.259, 0.89], [0.0, 3.777, 0.89], [0.0, 6.294, 0.89], [0.0, 8.812, 0.89], [2.518, 3.777, 0.89], [2.518, 6.294, 0.89], [-1.259, 1.259, 1.78], [-1.259, 3.777, 1.78], [-3.777, 3.777, 1.78], [1.259, 1.259, 1.78], [1.259, 3.777, 1.78], [1.259, 6.294, 1.78], [-1.259, 6.294, 1.78], [3.777, 3.777, 1.78], [-1.259, 2.518, 2.67], [-1.259, 5.036, 2.67], [-3.777, 5.036, 2.67], [1.259, 2.518, 2.67], [1.259, 5.036, 2.67], [1.259, 7.553, 2.67], [-1.259, 7.553, 2.67], [3.777, 5.036, 2.67], [0.0, 0.0, 3.561], [0.0, 2.518, 3.561], [-2.518, 2.518, 3.561], [-2.518, 5.036, 3.561], [2.518, 2.518, 3.561], [2.518, 5.036, 3.561], [0.0, 5.036, 3.561], [0.0, 7.553, 3.561], [-2.518, 3.772, 4.45], [-0.003, 8.806, 4.451], [-2.518, 6.3, 4.451], [0.002, 3.77, 4.45], [2.519, 6.3, 4.451], [-0.001, 1.265, 4.452], [0.002, 6.3, 4.451], [2.517, 3.77, 4.451], [-1.259, 1.264, 5.345], [1.257, 8.806, 5.337], [-1.258, 3.773, 5.34], [1.259, 3.767, 5.34], [1.261, 6.3, 5.341], [-1.261, 8.809, 5.345], [-1.258, 6.297, 5.339], [-3.777, 6.303, 5.341], [1.259, 5.03, 6.198], [-3.779, 5.034, 6.198], [-1.259, 5.035, 6.218], [3.777, 5.036, 6.221], [-1.254, 7.552, 6.248], [-1.259, 2.52, 6.251], [1.259, 7.557, 6.256], [1.259, 2.519, 6.263], [-2.544, 5.033, 7.081], [2.49, 5.028, 7.083], [0.029, 5.038, 7.081], [-5.014, 5.036, 7.088], [-0.021, 7.556, 7.162], [-2.493, 2.518, 7.16], [-0.025, 2.521, 7.165], [-2.492, 7.551, 7.159], [2.522, 6.252, 8.009], [-0.002, 6.258, 8.008], [-2.51, 6.254, 8.006], [-2.501, 3.817, 8.022], [-0.01, 1.223, 8.025], [-0.008, 8.856, 8.028], [2.523, 3.807, 8.034], [-0.008, 3.82, 8.025], [-3.766, 3.793, 8.839], [1.259, 6.304, 8.844], [1.252, 3.792, 8.848], [-3.772, 6.255, 8.847], [3.76, 5.887, 8.882], [-1.256, 5.907, 8.872], [3.782, 4.197, 8.911], [-1.251, 4.207, 8.91], [1.266, 7.575, 9.659], [1.248, 2.507, 9.68], [1.246, 5.035, 9.705], [-3.765, 5.032, 9.7], [-1.264, 6.427, 10.081], [3.652, 6.285, 10.161], [3.792, 3.826, 10.212], [-1.251, 3.854, 10.21], [-0.263, 2.374, 11.489], [2.521, 4.83, 11.742], [0.414, 8.682, 11.854], [-1.019, 5.479, 11.871], [1.319, 6.685, 13.446], [0.548, 3.849, 13.427], [-0.644, 0.609, 13.534], [-1.58, 7.709, 13.555], [-2.818, 4.673, 13.627], [0.336, 8.681, 15.277], [-0.661, 5.695, 15.174], [-1.646, 2.693, 15.044], [2.405, 4.701, 15.224], [1.364, 1.726, 15.102], [-1.673, 7.674, 16.883], [-2.661, 4.703, 16.794], [1.382, 6.699, 16.846], [0.334, 3.682, 16.749], [4.402, 5.76, 16.757], [0.349, 8.738, 18.518], [-0.636, 5.666, 18.532], [-1.636, 2.692, 18.504], [2.366, 4.691, 18.511], [1.34, 1.671, 18.514], [-1.671, 7.719, 20.19], [-2.67, 4.664, 20.207], [1.376, 6.729, 20.207], [0.371, 3.657, 20.287], [4.376, 5.708, 20.217], [0.355, 8.722, 21.873], [-0.643, 5.697, 21.812], [-1.65, 2.662, 21.902], [2.384, 4.729, 21.86], [1.336, 1.622, 21.863]]}}], "notes_on_the_results": {"notes": ["the search could add or remove atoms at the chemical potentials given, as if from a reservoir, and the interface energy includes what that gained; had the two crystals been their only source, with pure elements left over, the same cells would give −1.41 J/m², or less if those elements reacted in turn"]}, "run_times": ["structure search with the learned potential PET-MAD, 2 runs (212 to 243 atoms): 928 to 1,054 s each on 16 vCPUs (Intel Xeon).", "r²SCAN relaxation in our DFT code (212 atoms): 455 s on 16 vCPUs (AMD EPYC).", "r²SCAN single point in our DFT code (212 atoms): 674 s on 16 vCPUs (AMD EPYC)."]}